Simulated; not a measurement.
{"formula": "AgNbF6", "space_group": "R-3", "property": "band gap under pressure", "method": {"name": "r²SCAN, from cells of slightly less and more volume with the shape and atoms relaxed, at 0 K", "program": "dft", "known_error": "In our tests of r²SCAN on nine mostly stiff crystals without moments, the gap's dE/d ln V was on average 1.0 eV from the measured one and its dE/dP 7 meV per GPa, though a soft crystal's error per GPa can be many times that."}, "notes": ["The remaining notes are on the crystal's structure and ground state.", "r²SCAN puts Cu's and Ag's filled d levels too high, so such a compound's gap is typically 1 to 2 eV too narrow, and can close."], "caution": "Some of these results are doubtful; see the notes after them.", "values": {"gap_slope_with_pressure_meV_per_GPa": -90.9, "gap_slope_with_log_volume_eV": 0.98, "least_direct_gap_slope_with_log_volume_eV": 0.88, "hydrostatic_bulk_modulus_GPa": 10.8}, "structure": {"cell": {"a": 5.269, "c": 16.011}, "sites": [["Ag", "3a", 0, 0, 0], ["Nb", "3b", 0, 0, 0.5], ["F", "18f", -0.0013, 0.2936, 0.5694]], "relaxed_in": "r²SCAN", "starting_structure": "a calculated one from the Alexandria database"}, "ground_state": {"method": "r²SCAN", "program": "dft", "energy_above_hull_meV_per_atom": 5, "band_gap_eV": 3.01, "magnetic_order": "none"}, "notes_on_the_results": {"notes": ["With 2% less and more volume (steps of 0.02 in ln V), and the shape and atoms relaxed, the pressure changes by +0.26 and −0.17 GPa, which is a bulk modulus of 10.8 GPa. Each 1% of volume changes a by 0.46% and c by 0.07%.", "The r²SCAN gap changes by −22 meV when squeezed and by +17 meV when stretched, so dE/d ln V is 0.98 eV and dE/dP is −90.9 meV per GPa.", "The least direct gap changes by −21 meV when squeezed and by +14 meV when stretched, so its dE/d ln V is 0.88 eV and its dE/dP is −81.3 meV per GPa.", "A slope of under 1 eV in the volume is within the method's error, so even its sign is unsure.", "The remaining notes are on the crystal's structure and ground state.", "The crystal lies 5 meV per atom above another structure of this formula, one from the Materials Project in space group P4_2/mcm."]}, "run_times": {"this_property": ["r²SCAN relaxation in a fixed cell, 7 runs (8 atoms, 320 k-points): from 5 s (1 step) to 11 s (4 steps) on 16 vCPUs, summing to 53 s.", "r²SCAN single point with band energies, 3 runs (8 atoms, 81 k-points, bands at 51 k-points): 6 to 10 s each on 4 vCPUs, summing to 25 s.", "Together these used 16 vCPU-minutes."]}}